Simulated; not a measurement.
{"formula": "MgCd2ZnSe4", "space_group": "I-4", "property": "point defect", "of": {"defect": "Li on Cd's site", "site": ["Cd", "2c", 0, 0.5, 0.25]}, "method": {"name": "HSE06 supercell at one k-point, with the atoms held where r²SCAN+rVV10 left them after a search in PBEsol, and corrected for its size", "program": "VASP 6.6.1, with our DFT code for the band gap and the permittivities, and pydefect 0.10.1 for the correction", "known_error": "Only two deep acceptors' levels were checked, which were 0.06 and 0.13 eV deeper than measured; it binds localised holes less deeply than our study in r²SCAN, by up to 2 eV in the widest gaps."}, "notes": ["Charges from +1 to −1 were calculated, in a supercell of 48 atoms whose images lie 11.1 Å apart. There, at one mean-value k-point, away from Γ, VASP relaxed nine defect structures with PBEsol, and then, with r²SCAN+rVV10, the best at each charge that the defect held. A relaxation stops, often at its first step in the second functional, once it is predicted to gain under 4 meV more in the first or 8 meV in the second, and that gain is counted. One that runs out of steps may have up to 50 meV left. The size correction (after Kumagai and Oba) uses a static permittivity of 8.8. Of two sites it is on the one that is lowest at a charge of −1, by 0.01 eV in PBEsol. Its other charges were started only there, and on another site its levels may differ.", "This Li has no valence electron left to give once the defect's charge is −1, so at +1 the further holes are on the host's atoms, some of which may have formed a new bond. Only the nearest neighbours are listed, so longer bonds may be left out.", "The remaining notes are on the crystal's structure and ground state.", "The gap in r²SCAN+rVV10 is typically 20 to 30% too narrow, by our tests."], "caution": "Some of these results are doubtful; see the notes after them.", "structure": {"cell": {"a": 5.946, "c": 11.843}, "sites": [["Mg", "2a", 0, 0, 0], ["Cd", "2b", 0, 0, 0.5], ["Cd", "2c", 0, 0.5, 0.25], ["Zn", "2d", 0, 0.5, 0.75], ["Se", "8g", 0.2299, 0.2579, 0.8716]], "relaxed_in": "r²SCAN+rVV10", "starting_structure": "a calculated one from the Open Quantum Materials Database"}, "values": {"host_band_gap_eV": 2.23, "stable_charges": null, "transition_levels": [{"charges": "+1/-1", "above_valence_band_eV": null, "below_conduction_band_eV": null}]}, "ground_state": {"method": "r²SCAN+rVV10", "program": "our DFT code", "energy_above_hull_meV_per_atom": 12, "magnetic_order": "none"}, "notes_on_the_results": {"notes": ["VASP then ran HSE06 on three of the defect's structures and on the perfect cell, with the atoms held. Those are the states that were stable in r²SCAN or might become so, and the hybrid hasn't tested any other charge. The valence-band top is the perfect cell's highest level, moved by r²SCAN's step from its k-point to the true top, and the gap of 2.2 eV is HSE06's by our DFT code.", "As the Fermi level rises through the gap, the defect's charge seems to go from +1 to −1. (+1/−1) isn't settled: at a charge of 0, the study in r²SCAN, with self-interaction taken out, traps its hole, and the hybrid binds it less than that study does, and by under 0.6 eV if at all, on a structure from that study. Whatever that state's energy, the charges +1 and −1 cross 0.18 eV above the valence-band top and 2.05 eV below the conduction-band bottom, so the acceptor level is at least that deep. The charge of +1 may not be stable at all, since the state at a charge of 0 may lie lower.", "Counting from the valence-band top, the study from r²SCAN+rVV10's energies, in the same gap, has (0/−1) at 0.38 eV. That study's energy at a charge of 0 isn't plain r²SCAN's, whose self-interaction tends to spread a carrier. The trapped hole's energy is taken from its orbital, as calculated in the same structure without that carrier.", "At a charge of −1, it has 4 Se at 2.55 Å, where Cd had 4 Se at 2.65 Å. At a charge of +1, it has 4 Se at 2.41 to 2.56 Å, where Cd had 4 Se at 2.65 Å, and lies 0.5 Å off the site, and 2 Se atoms have moved 0.9 to 1.0 Å off their sites.", "With self-interaction taken out, the study in r²SCAN traps a hole 0.38 eV from the valence-band top, at a charge of 0. Methods can differ by half an eV or more on such a carrier, even on one structure.", "These further numbers aren't settled. A state at a charge of 0 isn't counted, since a carrier is bound less than in r²SCAN with its self-interaction taken out. If it is counted, then by HSE06's own states, at +1, 0 and −1, the metastable (0/−1) lies 0.09 eV above the valence-band top. The energy of so spread a hole depends on the cell. At its one k-point, the perfect crystal's highest filled level lies 0.11 eV below the valence-band top, and the hole gains up to 0.10 eV by exchange with itself.", "No starting structure put a second hole into the first one's distortion, so a state with two may lie lower than any here, which would deepen its level or add one."]}, "run_times": {"this_property": ["Our DFT code, r²SCAN single point, 2 runs (8 atoms): 6 s (4×4×4 k-mesh) and 14 s (200 k-points) on 4 vCPUs.", "Our DFT code, r²SCAN single point with band energies, 3 runs (8 atoms): from 11 s (4×4×4 k-mesh, bands at 62 k-points) to 14 s (5×5×5 k-mesh, bands at 4 k-points) on 4 vCPUs, summing to 39 s.", "Our DFT code, HSE06 single point (8 atoms, 4×4×4 k-mesh): 39 s on 16 vCPUs (AMD EPYC).", "Our DFT code, r²SCAN DFPT Γ-point phonons, permittivity and Born charges with their ground state (8 atoms, 75 k-points, further k-points of its own for the field's response): 43 s on 16 vCPUs (AMD EPYC).", "pydefect, finite-size charge corrections, 13 runs: 2 to 3 s each on 4 vCPUs, summing to 29 s.", "Its runs, timed or not, include those on the perfect crystal, and the semilocal search for the defect's structures."]}}